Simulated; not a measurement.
{"formula": "BaBi2F8", "space_group": "C2/m", "property": "infrared spectrum", "method": {"name": "r²SCAN, from the harmonic vibrations at Γ and the Born charges", "program": "dft", "known_error": "In our tests of r²SCAN on 200 measured infrared and Raman lines of 41 crystals, half of the frequencies were within 1.6% and nine in ten within 7%, soft ones worst, but no intensity was compared with a measurement."}, "notes": ["By symmetry, the optical modes are 7Ag + 8Bg, seen in Raman spectra alone; and 6Au + 9Bu, seen in infrared spectra alone.", "Only a few kinds of bond are examined in naming a mode's motion, so it may also stretch others.", "The lines are at their harmonic, transverse frequencies. Stability away from Γ wasn't calculated. Intensities are areas, averaged over directions and for a mole of the formula as it's written. A relative one has the largest as 100, and is null where symmetry forbids the line. Brackets give the direction of the field that is absorbed. Only the main shares of the kinetic energy are given.", "The values leave out spin–orbit coupling.", "The remaining notes are on the crystal's structure and ground state.", "Without spin–orbit coupling, the gap in r²SCAN of a compound of Pb, Bi or Po can be far wider than the real one, as it is in PbTe and Bi₂Te₃.", "With spin–orbit coupling a gap in r²SCAN is usually too narrow, so it needn't be nearer the real one than the gap without."], "caution": "Some of these results are doubtful; see the notes after them.", "structure": {"cell": {"a": 7.189, "b": 10.806, "c": 4.374, "beta": 100.86}, "sites": [["Ba", "2a", 0, 0, 0], ["Bi", "4h", 0, 0.3235, 0.5], ["F", "4g", 0, 0.2511, 0], ["F", "4i", 0.3826, 0, 0.2082], ["F", "8j", 0.1857, 0.1365, 0.5649]], "relaxed_in": "r²SCAN", "starting_structure": "a calculated one, made by putting other elements into a structure from the Materials Project or the Crystallography Open Database and relaxing it with the learned potential PET-OMat"}, "values": {"infrared_active_lines": 15, "strongest_line_cm-1": 92, "its_intensity_km_per_mol": 780, "total_intensity_km_per_mol": 4137, "highest_polar_longitudinal_frequency_cm-1": 431, "lines": [{"frequency_cm-1": 54, "symmetry": "Bu (⊥ b)", "relative_intensity": 6, "raman_active": false, "kinetic_energy": "Ba 80%"}, {"frequency_cm-1": 58, "symmetry": "Bg", "relative_intensity": null, "raman_active": true, "kinetic_energy": "Bi 86%"}, {"frequency_cm-1": 81, "symmetry": "Bg", "relative_intensity": null, "raman_active": true, "kinetic_energy": "F 78%, Bi 22%"}, {"frequency_cm-1": 92, "symmetry": "Bu (⊥ b)", "relative_intensity": 100, "raman_active": false, "kinetic_energy": "F 85%"}, {"frequency_cm-1": 101, "symmetry": "Bu (⊥ b)", "relative_intensity": 7, "raman_active": false, "kinetic_energy": "Ba 68%, Bi 23%"}, {"frequency_cm-1": 107, "symmetry": "Bg", "relative_intensity": null, "raman_active": true, "kinetic_energy": "F 75%, Bi 25%", "motion": "stretches Bi–F"}, {"frequency_cm-1": 113, "symmetry": "Au (∥ b)", "relative_intensity": 55, "raman_active": false, "kinetic_energy": "Ba 68%, F 29%"}, {"frequency_cm-1": 125, "symmetry": "Ag", "relative_intensity": null, "raman_active": true, "kinetic_energy": "Bi 78%, F 22%"}, {"frequency_cm-1": 133, "symmetry": "Bu (⊥ b)", "relative_intensity": 86, "raman_active": false, "kinetic_energy": "F 93%", "motion": "stretches Bi–F"}, {"frequency_cm-1": 144, "symmetry": "Bg", "relative_intensity": null, "raman_active": true, "kinetic_energy": "F 57%, Bi 43%"}, {"frequency_cm-1": 150, "symmetry": "Au (∥ b)", "relative_intensity": 91, "raman_active": false, "kinetic_energy": "F 60%, Bi 30%", "motion": "stretches Bi–F"}, {"frequency_cm-1": 158, "symmetry": "Bu (⊥ b)", "relative_intensity": 8, "raman_active": false, "kinetic_energy": "F 86%"}, {"frequency_cm-1": 158, "symmetry": "Ag", "relative_intensity": null, "raman_active": true, "kinetic_energy": "F 84%, Bi 16%"}, {"frequency_cm-1": 175, "symmetry": "Au (∥ b)", "relative_intensity": 19, "raman_active": false, "kinetic_energy": "F 94%"}, {"frequency_cm-1": 177, "symmetry": "Bg", "relative_intensity": null, "raman_active": true, "kinetic_energy": "F 90%"}, {"frequency_cm-1": 183, "symmetry": "Bu (⊥ b)", "relative_intensity": 90, "raman_active": false, "kinetic_energy": "F 87%"}, {"frequency_cm-1": 196, "symmetry": "Ag", "relative_intensity": null, "raman_active": true, "kinetic_energy": "F 99%"}, {"frequency_cm-1": 216, "symmetry": "Bg", "relative_intensity": null, "raman_active": true, "kinetic_energy": "F 87%"}, {"frequency_cm-1": 230, "symmetry": "Bu (⊥ b)", "relative_intensity": 22, "raman_active": false, "kinetic_energy": "F 96%"}, {"frequency_cm-1": 234, "symmetry": "Au (∥ b)", "relative_intensity": 5, "raman_active": false, "kinetic_energy": "F 98%"}, {"frequency_cm-1": 252, "symmetry": "Bu (⊥ b)", "relative_intensity": 13, "raman_active": false, "kinetic_energy": "F 96%", "motion": "stretches Bi–F"}, {"frequency_cm-1": 255, "symmetry": "Ag", "relative_intensity": null, "raman_active": true, "kinetic_energy": "F 99%"}, {"frequency_cm-1": 273, "symmetry": "Bg", "relative_intensity": null, "raman_active": true, "kinetic_energy": "F 99%", "motion": "stretches Bi–F"}, {"frequency_cm-1": 280, "symmetry": "Au (∥ b)", "relative_intensity": 0, "raman_active": false, "kinetic_energy": "F 97%"}, {"frequency_cm-1": 289, "symmetry": "Bu (⊥ b)", "relative_intensity": 28, "raman_active": false, "kinetic_energy": "F 100%", "motion": "stretches Bi–F"}, {"frequency_cm-1": 289, "symmetry": "Ag", "relative_intensity": null, "raman_active": true, "kinetic_energy": "F 98%"}, {"frequency_cm-1": 313, "symmetry": "Bg", "relative_intensity": null, "raman_active": true, "kinetic_energy": "F 100%", "motion": "stretches Bi–F"}, {"frequency_cm-1": 322, "symmetry": "Ag", "relative_intensity": null, "raman_active": true, "kinetic_energy": "F 99%", "motion": "stretches Bi–F"}, {"frequency_cm-1": 372, "symmetry": "Ag", "relative_intensity": null, "raman_active": true, "kinetic_energy": "F 100%", "motion": "stretches Bi–F"}, {"frequency_cm-1": 420, "symmetry": "Au (∥ b)", "relative_intensity": 0, "raman_active": false, "kinetic_energy": "F 100%", "motion": "stretches Bi–F"}]}, "ground_state": {"method": "r²SCAN", "program": "dft", "energy_above_hull_meV_per_atom": 4, "magnetic_order": "none"}, "notes_on_the_results": {"notes": ["The second strongest line, at 150 cm⁻¹, is 91% as strong as the strongest, so a small error could make them change places.", "The Born charges, as means over directions and each element's atoms, are 2.81 for Ba, 4.56 for Bi and −1.49 for F. A line's dipole needn't follow from the mean Born charges, since their principal values run from −2.86 to −0.58 for F."]}, "run_times": {"this_property": ["r²SCAN DFPT Γ-point phonons, permittivity and Born charges with their ground state (11 atoms, 72 k-points, further k-points of its own for the field's response): 38 s on 16 vCPUs (Intel Xeon)."]}}